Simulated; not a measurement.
{"formula": "Zr5Cd3", "space_group": "P4/mmm", "property": "relaxed structure and formation energy", "method": {"name": "r²SCAN", "program": "dft", "known_error": "On alloys and other crystals with few anions or none in our tests, it missed measured formation enthalpies by 0.05 eV per atom and volumes by 1.5% on average. Its competing phases and elements may have used any of our builds. Put on one zero, their energies agreed within 0.13 meV per atom in nine of ten, but about one magnetic run in fifty ended in another state."}, "notes": ["A learned potential took the relaxation's first steps, and DFT finished it. No distortion of lower symmetry was looked for, except any that an order of spins or orbitals brings, so the crystal may be unstable against one.", "The hull is built from a list of measured and predicted phases of these elements, in the same method. Most of those were relaxed by a learned potential and then loosely by DFT, which in a few left the potential's cell as it was.", "In our tests the cohesive energies of 22 transition metals missed by 0.4 eV per atom on average, and a compound carries its elements' errors in proportion.", "The states at the Fermi level are averaged over about 0.1 eV.", "A label such as Zr1 counts that element's sites, in the structure's order.", "The formation energy is relative to ω-Zr (lower in r²SCAN than its usual form) and hcp Cd.", "Our list of phases has no other structure of this formula, so none was compared."], "caution": "Some of these results are doubtful; see the notes after them.", "structure": {"cell": {"a": 3.128, "c": 18.074}, "sites": [["Zr", "1a", 0, 0, 0], ["Zr", "2g", 0, 0, 0.248], ["Zr", "2h", 0.5, 0.5, 0.3728], ["Cd", "1b", 0, 0, 0.5], ["Cd", "2h", 0.5, 0.5, 0.1214]], "relaxed_in": "r²SCAN", "before_relaxation": {"source": "a calculated one from the Alexandria database", "space_group": "P4/mmm", "cell": {"a": 3.115, "c": 18.372}, "sites": [["Zr", "1a", 0, 0, 0], ["Zr", "2g", 0, 0, 0.2486], ["Zr", "2h", 0.5, 0.5, 0.3716], ["Cd", "1b", 0, 0, 0.5], ["Cd", "2h", 0.5, 0.5, 0.1213]]}}, "values": {"formation_energy_eV_per_atom": -0.135, "energy_above_hull_meV_per_atom": 0, "cohesive_energy_eV_per_atom": 4.09, "band_gap_eV": 0.0, "states_at_fermi_level_per_eV_per_atom": 0.8, "unenhanced_sommerfeld_coefficient_mJ_per_K2_per_mol_of_atoms": 1.89, "density_g_per_cm3": 7.45, "volume_Å3_per_atom": 22.11, "magnetic_order": "ferromagnetic", "kind_of_order_is_decided_in_this_method": false, "net_moment_μB_per_formula_unit": 0.58, "dimensions_of_bonding": 3, "is_polar": false, "nearest_neighbours_Å": {"Zr–Cd": 3.12, "Cd–Cd": 3.13, "Zr–Zr": 3.13}, "neighbours": {"Zr1": "8 Cd at 3.12 Å and 4 Zr at 3.13 Å [cuboctahedron]", "Zr2": "8 Zr (4 at 3.13 and 4 at 3.16 Å) and 4 Cd at 3.18 Å [cuboctahedron]", "Zr3": "8 Zr (4 at 3.13 and 4 at 3.16 Å) and 4 Cd at 3.19 Å [cuboctahedron]", "Cd1": "4 Cd at 3.13 Å and 8 Zr at 3.19 Å [cuboctahedron]", "Cd2": "8 Zr (4 at 3.12 and 4 at 3.18 Å) and 4 Cd at 3.13 Å [cuboctahedron]"}, "lowest_mixture_of_other_formulas": [{"formula": "Zr3Cd2", "space_group": "I4/mmm", "share_of_atoms": 0.625, "formation_energy_eV_per_atom": -0.138, "structure_is_from": "Alexandria"}, {"formula": "Zr2Cd", "space_group": "I4/mmm", "share_of_atoms": 0.375, "formation_energy_eV_per_atom": -0.128, "structure_is_from": "the Materials Project"}], "energy_above_that_mixture_meV_per_atom": -1}, "notes_on_the_results": {"notes": ["The relaxed crystal is itself among the listed phases, one from Alexandria.", "The magnetic order is undecided, since the lowest states are too close to rank with confidence. DFT often gives a metal weak moments that the real one lacks, so this one's may not be real."]}, "run_times": {"relaxation_and_ground_state": ["The learned potential PET-MAD, first guess at the structure, which DFT may not use (8 atoms): 9 s on 4 vCPUs (AMD EPYC).", "r²SCAN single point, 13 runs: from 8 s (8 atoms, 64 k-points, spin-polarised) to 6.2 min (32 atoms, 121 k-points, spin-polarised, light settings) on 4 vCPUs, summing to 25 min.", "r²SCAN relaxation (8 atoms, 242 k-points, spin-polarised, 6 steps): 37 s on 4 vCPUs (AMD EPYC 9R45).", "r²SCAN single point, 4 runs (16 atoms, spin-polarised, light settings): from 55 s (98 k-points) to 6.5 min (100 k-points) on 4 vCPUs (Intel Xeon), summing to 12 min.", "r²SCAN single point with band energies (8 atoms, 484 k-points, bands at 151 k-points, spin-polarised): 53 s on 4 vCPUs (Intel Xeon 6975P-C).", "Together these used 2.5 vCPU-hours."]}}